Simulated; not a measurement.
{"material": "Zn0.67Mg0.33O with uncompensated vacancies on 4.17% of the O sites, stress-free", "wanted": "its permittivity, stiffness and piezoelectric constants", "series": ["Zn0.67Mg0.33O with n uncompensated anion vacancies, in a cell of 48 formula units, stress-free: the number n changes"], "method": "Plane-wave PAW DFT in our DFT code, at 0 K, in a neutral periodic cell of 48 formula units, Zn32Mg16O46, with a smooth cutoff centred at 570 eV (510 in HSE06). Structures were searched with the learned potential PET-MAD, and relaxed on the forces of r²SCAN+rVV10. The cations are in one fixed quasi-random arrangement. Vacancies and guest anions are on the lowest sites that a search of the stress-free phase found. The cell's a and c are relaxed, and it keeps its hexagonal shape. Values in r²SCAN, PBEsol, LDA and HSE06 are each relaxed again in that functional, on its own lattice. Gaps are between the last filled and the first empty level on four k-points that include Γ, after a search for lower electronic states. Optical permittivities and Born charges are by perturbation theory, on k-points that our DFT code refines. The ions' harmonic response, the stiffness and the Berry phases are by finite differences on a shifted 2×2×2 k-mesh, and in HSE06 on those four points.", "definitions": "Permittivities are relative and at fixed strain, stiffnesses are at fixed field, and piezoelectric constants are the proper ones. All are those of one domain, with no part from moving walls, hopping defects or a change of phase. Axis 3 is c, from a cation to the anion that it bonds along c, and the tensors are averaged about it. d33f = e33/C33 and e31f = e31 − e33·C13/C33 are a clamped film's, kt² = e33²/(e33² + ε₀·ε33·C33), and the sound speed is the longitudinal one at open circuit. The effective polar frequency is that at which one vibration with all the Born charges' strength would give the ions' part of the permittivity. The shifts are means along axis 3, for a field or a strain along it, and linearity is tested only there. Coordinations are Hoppe's effective ones.", "known_errors": ["Mean errors of r²SCAN+rVV10 against measurements at room temperature, with marks that were set beforehand: undoped wurtzites' stiffness, 5% on 15 values (mark 10%); undoped wurtzites' piezoelectric constants, 17% on 6 values (mark 20%); undoped wurtzites' static permittivity, 8% on 5 values (mark 15%); d33 in wurtzite alloys other than AlScN, 57% on 4 values (mark 30%), which misses; their gain in d33, 37% on 6 changes with doping (mark 50%); wurtzites' optical permittivity, 12% on 11 values (mark 10%) and 37% on 5 changes with doping (mark 50%), which misses.", "For ZnO and its alloys alone, the sizes were off by these amounts: static permittivity +12 to +18% (2 values); constants e +9 to +43% (3 values); constants d +71 to +122% (2 values); stiffness −19 to +14% (5 values); optical permittivity +13 to +20% (7 values).", "Most alloys' measured values are films' or resonators', and laboratories differ by up to about half, so that error may not all be the method's. Strained films, GaN's piezoelectric constants and hosts other than AlN, GaN and ZnO weren't checked against measurements.", "Against denser k-meshes, in three alloys, the semilocal permittivities, stiffnesses and e33 moved by 0.2% at most, and the shears' e by under 2%.", "In 8 polar cells VASP, along our DFT code's patterns of shifts, differed on average by 12.6% in the ions' part of ε33, 1.2% in e33 and 0.3% in C33.", "In 12 nitride alloys, the standard deviation between two or three quasi-random arrangements was 0 to 8% in e33, 1 to 12% in d33f and 0 to 5% in ε33."], "phases": {"wurtzite": {"static_permittivity_33": {"r²SCAN+rVV10": 8.83, "r²SCAN": 8.96, "PBEsol": 9.61, "LDA": 9.03, "HSE06": 8.84}, "static_permittivity_11": {"r²SCAN+rVV10": 7.82, "r²SCAN": 7.94, "PBEsol": 8.54, "LDA": 8.06, "HSE06": 7.78}, "optical_permittivity_33": {"r²SCAN+rVV10": 3.96, "r²SCAN": 3.94, "PBEsol": 4.4, "LDA": 4.29, "HSE06": 3.66}, "optical_permittivity_11": {"r²SCAN+rVV10": 3.85, "r²SCAN": 3.83, "PBEsol": 4.27, "LDA": 4.17, "HSE06": 3.56}, "e33_C_per_m2": {"r²SCAN+rVV10": 1.43, "r²SCAN": 1.34, "PBEsol": 1.35, "LDA": 1.44, "HSE06": 1.23}, "e31_C_per_m2": {"r²SCAN+rVV10": -0.58, "r²SCAN": -0.55, "PBEsol": -0.56, "LDA": -0.6, "HSE06": -0.51}, "e15_C_per_m2": {"r²SCAN+rVV10": -0.41, "r²SCAN": -0.38, "PBEsol": -0.39, "LDA": -0.42, "HSE06": -0.35}, "d33_pm_per_V": {"r²SCAN+rVV10": 15.6, "r²SCAN": 14.1, "PBEsol": 15.1, "LDA": 15.3, "HSE06": 12.1}, "d31_pm_per_V": {"r²SCAN+rVV10": -6.8, "r²SCAN": -6.1, "PBEsol": -6.6, "LDA": -6.7, "HSE06": -5.2}, "d15_pm_per_V": {"r²SCAN+rVV10": -9.1, "r²SCAN": -8.4, "PBEsol": -9.3, "LDA": -9.6, "HSE06": -7.2}, "d33f_pm_per_V": {"r²SCAN+rVV10": 8.02, "r²SCAN": 7.56, "PBEsol": 7.95, "LDA": 7.78, "HSE06": 6.88}, "e31f_C_per_m2": {"r²SCAN+rVV10": -1.38, "r²SCAN": -1.27, "PBEsol": -1.29, "LDA": -1.41, "HSE06": -1.11}, "thickness_coupling_kt2_percent": {"r²SCAN+rVV10": 12.8, "r²SCAN": 11.3, "PBEsol": 11.2, "LDA": 12.3, "HSE06": 9.8}, "C33_GPa": {"r²SCAN+rVV10": 178, "r²SCAN": 178, "PBEsol": 170, "LDA": 185, "HSE06": 179}, "C11_GPa": {"r²SCAN+rVV10": 200, "r²SCAN": 198, "PBEsol": 189, "LDA": 206, "HSE06": 198}, "C12_GPa": {"r²SCAN+rVV10": 114, "r²SCAN": 109, "PBEsol": 106, "LDA": 119, "HSE06": 103}, "C13_GPa": {"r²SCAN+rVV10": 99, "r²SCAN": 95, "PBEsol": 92, "LDA": 104, "HSE06": 88}, "C44_GPa": {"r²SCAN+rVV10": 45, "r²SCAN": 45, "PBEsol": 42, "LDA": 44, "HSE06": 48}, "sound_speed_along_c_km_per_s": {"r²SCAN+rVV10": 6.48, "r²SCAN": 6.46, "PBEsol": 6.31, "LDA": 6.5, "HSE06": 6.45}, "gap_eV": {"r²SCAN+rVV10": 2.42, "r²SCAN": 2.4, "PBEsol": 1.96, "LDA": 2.12, "HSE06": 2.89}, "lattice_constants_A": {"r²SCAN+rVV10": [3.221, 5.107], "r²SCAN": [3.229, 5.127], "PBEsol": [3.226, 5.128], "LDA": [3.186, 5.063], "HSE06": [3.24, 5.146]}, "what_explains_them_in_r²SCAN+rVV10": {"c_over_a": 1.586, "mean_u": 0.3868, "least_and_most_buckling_of_a_column_A": [0.57, 0.59], "volume_per_cation_site_A3": 22.94, "density_g_per_cm3": 4.852, "by_element": {"Zn": {"coordination": 3.7, "bond_A": 1.974, "bader_charge_e": 1.19, "born_charge_11_33_e": [1.95, 2.03], "shift_against_O_pm_per_MV_per_cm": 0.32, "shift_against_O_pm_per_percent_of_strain": 1.23}, "Mg": {"coordination": 4.0, "bond_A": 1.958, "bader_charge_e": 1.73, "born_charge_11_33_e": [1.92, 1.97], "shift_against_O_pm_per_MV_per_cm": 0.27, "shift_against_O_pm_per_percent_of_strain": 1.63}, "O": {"coordination": 4.0, "bond_A": 1.968, "bader_charge_e": -1.43, "born_charge_11_33_e": [-2.03, -2.1]}}, "vacancies'_and_guest_anions'_sites": [{"what": "anion vacancy", "bonded_sites": ["Zn", "Zn", "Zn", "Zn"], "nearest_vacancy_A": 5.1}, {"what": "anion vacancy", "bonded_sites": ["Zn", "Zn", "Zn", "Zn"], "nearest_vacancy_A": 5.1}], "effective_polar_frequency_11_33_per_cm": [430, 400], "ions'_part_of_the_permittivity_33": {"linear": 4.87, "between fields of ±1 MV/cm": 4.87}, "with_the_ions_clamped": {"e33_C_per_m2": -0.48, "C33_GPa": 289}, "ions'_part_of_e33_C_per_m2": {"linear": 1.91, "between strains of ±0.5%": 1.91}}}}, "changes": {"from": "ZnO with Mg on 33.3% of the cation sites, stress-free", "the wurtzite phase's static permittivity along c": {"r²SCAN+rVV10": 0.61, "r²SCAN": 0.64, "PBEsol": 0.59, "LDA": 0.54, "HSE06": 0.78, "methods_agree_on_the_sign": "yes"}, "the wurtzite phase's e33, in C/m²": {"r²SCAN+rVV10": -0.02, "r²SCAN": -0.05, "PBEsol": -0.03, "LDA": -0.01, "HSE06": -0.08, "methods_agree_on_the_sign": "too close to tell"}, "the wurtzite phase's d33 with its plane clamped, in pm/V": {"r²SCAN+rVV10": 0.67, "r²SCAN": 0.52, "PBEsol": 0.69, "LDA": 0.76, "HSE06": 0.23, "methods_agree_on_the_sign": "yes"}, "the wurtzite phase's thickness coupling kt², in %": {"r²SCAN+rVV10": 0.0, "r²SCAN": -0.4, "PBEsol": 0.0, "LDA": 0.4, "HSE06": -1.1, "methods_agree_on_the_sign": "no"}, "the wurtzite phase's C33, in GPa": {"r²SCAN+rVV10": -19, "r²SCAN": -19, "PBEsol": -20, "LDA": -21, "HSE06": -19, "methods_agree_on_the_sign": "yes"}}, "r²SCAN+rVV10_structure_of_the_wurtzite_phase": {"cell_A": [[9.662, 0.0, 0.0], [0.0, 11.157, 0.0], [0.0, 0.0, 10.214]], "fractional_positions": {"Zn": "0.0004 0.0000 0.0285; 0.1661 0.2454 0.9984; 0.9999 0.1406 0.2447; 0.9999 0.0000 0.5296; 0.1621 0.2486 0.4984; 0.0001 0.1434 0.7453; 0.1674 0.4121 0.7504; 0.9984 0.6665 0.2484; 0.1440 0.9284 0.2474; 0.9991 0.4985 0.5004; 0.0005 0.6685 0.7499; 0.1464 0.9277 0.7471; 0.3327 0.1662 0.2516; 0.5011 0.4186 0.2512; 0.5013 0.2508 0.5007; 0.3343 0.5014 0.0021; 0.4990 0.7508 0.9994; 0.5015 0.9177 0.2488; 0.4994 0.7489 0.4994; 0.4994 0.9164 0.7493; 0.8355 0.2456 0.9984; 0.6675 0.1645 0.2492; 0.6692 0.9975 0.5001; 0.8361 0.2466 0.4984; 0.6671 0.1668 0.7495; 0.8350 0.4120 0.7505; 0.6661 0.5005 0.9999; 0.8543 0.9273 0.2459; 0.6708 0.5010 0.4999; 0.8332 0.7530 0.5000; 0.6704 0.6705 0.7498; 0.8572 0.9307 0.7465", "Mg": "0.1638 0.4120 0.2473; 0.0002 0.5000 0.9974; 0.1635 0.7541 0.9995; 0.1622 0.7540 0.4985; 0.3300 0.0002 0.9996; 0.4994 0.2523 0.9992; 0.3305 0.9990 0.4978; 0.3320 0.1652 0.7484; 0.5006 0.4199 0.7477; 0.3305 0.6712 0.2499; 0.3304 0.5006 0.4987; 0.3295 0.6688 0.7500; 0.6703 0.9996 0.9960; 0.8348 0.4119 0.2472; 0.8365 0.7543 0.9963; 0.6700 0.6706 0.2475", "O": "0.1602 0.2430 0.1928; 0.9998 0.1574 0.4390; 0.1658 0.4149 0.4394; 0.1608 0.2438 0.6927; 0.0005 0.1582 0.9390; 0.1671 0.4144 0.9445; 0.9995 0.4990 0.1894; 0.1638 0.7577 0.1927; 0.9986 0.6659 0.4423; 0.1589 0.9211 0.4412; 0.0008 0.5001 0.6941; 0.1648 0.7576 0.6917; 0.0004 0.6666 0.9428; 0.1601 0.9209 0.9411; 0.3273 0.9978 0.1933; 0.5000 0.2504 0.1915; 0.3334 0.1667 0.4448; 0.5001 0.4189 0.4452; 0.3276 0.9980 0.6912; 0.4990 0.2513 0.6947; 0.3355 0.1659 0.9402; 0.4996 0.4183 0.9397; 0.3304 0.5015 0.1962; 0.4999 0.7496 0.1927; 0.3285 0.6683 0.4426; 0.4995 0.9174 0.4426; 0.3315 0.5014 0.6909; 0.4992 0.7486 0.6927; 0.3295 0.6691 0.9425; 0.4995 0.9190 0.9431; 0.6731 0.9972 0.1896; 0.8400 0.2430 0.1928; 0.6664 0.1653 0.4422; 0.8341 0.4134 0.4394; 0.6730 0.9975 0.6946; 0.8396 0.2440 0.6922; 0.6649 0.1668 0.9427; 0.8339 0.4142 0.9440; 0.6698 0.5013 0.1935; 0.8356 0.7577 0.1894; 0.6682 0.6682 0.4398; 0.8412 0.9207 0.4401; 0.6704 0.5015 0.6932; 0.8363 0.7594 0.6941; 0.6691 0.6691 0.9439; 0.8414 0.9215 0.9399"}}, "run_times": ["one phase's search with PET-MAD, and its r²SCAN+rVV10 relaxations in our DFT code (96 atoms): 125 s on 4 vCPUs (AMD EPYC).", "one phase's search with PET-MAD, and its r²SCAN+rVV10 relaxations in our DFT code (96 atoms): 111 s on 8 vCPUs (AMD EPYC).", "r²SCAN+rVV10 single points in our DFT code with a vacancy on each distinct site, and relaxations with steps from PET-MAD, 2 runs (94 to 95 atoms): 1,029 to 2,655 s each on 8 vCPUs (AMD EPYC, Intel Xeon).", "r²SCAN+rVV10 relaxations and responses to fields and strains, for 1 phase, in our DFT code (94 atoms): 6,033 s on 16 vCPUs (Intel Xeon).", "the phases relaxed again in r²SCAN, in our DFT code, with steps from PET-MAD (94 atoms): 60 s on 8 vCPUs (Intel Xeon).", "r²SCAN relaxations and responses to fields and strains, for 1 phase, in our DFT code (94 atoms): 1,585 s on 16 vCPUs (AMD EPYC).", "the phases relaxed again in PBEsol, in our DFT code, with steps from PET-MAD (94 atoms): 32 s on 8 vCPUs (Intel Xeon).", "PBEsol relaxations and responses to fields and strains, for 1 phase, in our DFT code (94 atoms): 2,241 s on 16 vCPUs (Intel Xeon 6975P-C).", "the phases relaxed again in LDA, in our DFT code, with steps from PET-MAD (94 atoms): 54 s on 8 vCPUs (Intel Xeon).", "LDA relaxations and responses to fields and strains, for 1 phase, in our DFT code (94 atoms): 1,911 s on 16 vCPUs (Intel Xeon).", "HSE06 relaxations and responses to fields and strains, for 1 phase, in our DFT code (94 atoms): 18,048 s on 16 vCPUs (Intel Xeon)."]}